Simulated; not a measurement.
{"formula": "EuCrTeO6", "space_group": "P-31c", "property": "effective masses", "method": {"name": "r²SCAN without spin–orbit coupling or phonons, as the bare bands' conductivity masses, averaged over each edge's carriers at 300 K", "program": "The DFT code and BoltzTraP2 26.3.1", "known_error": "Our tests don't cover masses that fail their checks, or that are from a gap under 0.1 eV."}, "notes": ["Carrier masses, by BoltzTraP2 on the DFT code's bands in r²SCAN without spin–orbit coupling, whose gap is 0.07 eV. They are averaged over the carriers in all of a band edge's valleys at 300 K, with one relaxation time, and over magnetic domains. Below, k is in the reciprocal axes of the conventional cell. The figures in these notes are only a guide, and aren't given as values.", "The remaining notes are on the crystal's structure and ground state.", "r²SCAN puts Eu's filled 4f levels too high, which narrows the gap of a compound of divalent Eu or closes it, and its volume can be 5% too small. It also binds trivalent Eu too weakly, by about 0.6 eV for each Eu atom beyond its usual error, in our test against measurement.", "Beside the open 4f shell of trivalent Ce, Eu or Yb, the gap in r²SCAN usually opens at the 4f levels, and was 4 to 8 times too narrow in our tests on five oxides.", "r²SCAN can choose the wrong magnetic order, or give one to a crystal that really has none."], "caution": "Some of these results are doubtful; see the notes after them.", "structure": {"cell": {"a": 5.128, "c": 10.121}, "sites": [["Eu", "2b", 0, 0, 0], ["Cr", "2c", "1/3", "2/3", 0.25], ["Te", "2d", "2/3", "1/3", 0.25], ["O", "12i", 0.0053, 0.3721, 0.6438]], "relaxed_in": "r²SCAN", "starting_structure": "a calculated one from the Materials Project"}, "values": {"electron_mass_mₑ": null, "hole_mass_mₑ": null}, "ground_state": {"method": "r²SCAN", "program": "dft", "energy_above_hull_meV_per_atom": 0, "magnetic_order": "ferromagnetic", "kind_of_order_is_decided_in_this_method": false}, "notes_on_the_results": {"notes": ["Electrons, whose edge lies at a point near k = (0.64, −0.29, 0.32): 22.4 mₑ in the ab plane and 15.5 along c, with a harmonic mean of 19.5. Their density-of-states mass, that of one band with both spins which would hold as many carriers as all their valleys do, is 13.7 mₑ. At the edge's own wavevector, the next band of its spin lies 0.12 eV higher. Among the states within 0.1 eV of the edge, that vertical distance falls to zero. The other spin's edge lies about 2.31 eV higher.", "Holes, whose edge lies at a point near k = (0.54, −0.08, 0.39): 8.36 mₑ in the ab plane and 4.17 along c, with a harmonic mean of 6.26. Their density-of-states mass, that of one band with both spins which would hold as many carriers as all their valleys do, is 7.13 mₑ. At the edge's own wavevector, the next band of its spin lies 0.05 eV lower. Among the states within 0.1 eV of the edge, that vertical distance falls to zero. The other spin's edge lies about 1.73 eV lower.", "With a gap under 0.1 eV the masses are unsure, since a slight error in the levels could close it, or change a light mass greatly.", "The remaining notes are on the crystal's structure and ground state.", "Learned potentials relaxed some other structures of this formula and put them higher, and DFT didn't calculate them, so one may still be lower.", "Its Eu has a moment of about 6 μB, which marks it as trivalent, or nearly so. The real trivalent ion has no moment in its ground state, since its orbital moment, which is left out here, cancels its spin. r²SCAN also puts its one empty majority-spin 4f level at or just above the Fermi level, which closes any real gap or makes it far too narrow.", "The magnetic order is undecided, since the lowest states are too close to rank with confidence.", "A distortion to a lower symmetry strains the crystal by up to 0.3%, which is averaged out in the structure that is given."]}, "run_times": {"this_property": ["r²SCAN single point with band energies, 6 runs (18 atoms, 384 k-points, spin-polarised): from 37 s (bands at 2 k-points) to 91 s (bands at 320 k-points) on 16 vCPUs (AMD EPYC), summing to 6.3 min.", "BoltzTraP2, band interpolation and Boltzmann transport (18 atoms, 8 bands, 582 irreducible k-points): 9 s on 4 vCPUs (AMD EPYC).", "Together these used 1.7 vCPU-hours."]}}